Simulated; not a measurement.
{"formula": "Mg3ZnO4", "space_group": "P4/mmm", "property": "Seebeck coefficient against doping and temperature", "of": {"carriers": "holes"}, "method": {"name": "Boltzmann equation at a constant relaxation time, on HSE06's bands with spin–orbit coupling, as our own script fitted them to its levels and r²SCAN's", "program": "The DFT code and BoltzTraP2 26.3.1", "known_error": "In our only tests with gaps over 1 eV in r²SCAN, on three oxides and TiCoSb, whose gaps reach 2.2 eV, it fell short of all 14 measured coefficients, typically by a third. Our checks add no k-points between the lines that a note describes, so a value can occasionally be off by several times what they show, above all where many bands cross near an edge, as in a supercell."}, "notes": ["Each mass is that of one parabolic band with as many holes and the same conductivity or Seebeck coefficient.", "While one sign of carrier conducts, the coefficient depends on how the relaxation time changes with energy, and not on its length. The second set of values has scattering in proportion to the density of states, which in doped crystals missed measurements by more, nearly always falling short, and sometimes had the wrong sign.", "The highest power factor is sought among the dopings of 10¹⁷ to 10²¹ per cm³ that give the coefficient the carriers' own sign, and leave the Fermi level within 0.5 eV of the gap.", "Doping only moves the Fermi level in the static crystal's bands, which is crude at 10²¹ per cm³. Phonon drag and polarons are left out, and whether the crystal can be so doped or so heated isn't calculated.", "The remaining notes are on the crystal's structure and ground state.", "The gap in r²SCAN is typically 20 to 30% too narrow, by our tests."], "caution": "Some of these results are doubtful; see the notes after them.", "values": {"net_doping_per_cm3": [1e+18, 1e+19, 1e+20, 1e+21], "seebeck_coefficient_microvolt_per_K": {"300 K": [606, 408, 210, 42], "600 K": [666, 467, 269, 81], "900 K": [702, 504, 305, 115]}, "seebeck_coefficient_with_scattering_by_density_of_states_microvolt_per_K": {"300 K": [602, 404, 206, 35], "600 K": [656, 458, 259, 63], "900 K": [684, 485, 286, 84]}, "seebeck_coefficient_by_axis_microvolt_per_K": {"a": {"300 K": [606, 408, 210, 42], "600 K": [666, 467, 269, 80], "900 K": [701, 503, 305, 114]}, "c": {"300 K": [null, null, null, null], "600 K": [null, null, null, null], "900 K": [null, null, null, null]}}, "conductivity_over_relaxation_time_1e18_per_ohm_m_s": {"300 K": [0.034, 0.34, 3.3, 31], "600 K": [0.032, 0.32, 3.2, 29], "900 K": [0.03, 0.3, 3.0, 27]}, "conductivity_over_relaxation_time_by_axis_1e18_per_ohm_m_s": {"a": {"300 K": [0.05, 0.5, 5.0, 46], "600 K": [0.048, 0.48, 4.8, 43], "900 K": [0.045, 0.45, 4.4, 40]}, "c": {"300 K": [null, null, null, null], "600 K": [null, null, null, null], "900 K": [null, null, null, null]}}, "fermi_level_below_the_valence_band_top_eV": {"300 K": [-0.13, -0.07, 0.0, 0.16], "600 K": [-0.3, -0.18, -0.05, 0.15], "900 K": [-0.48, -0.3, -0.12, 0.13]}, "conductivity_mass_in_electron_masses": {"300 K": [0.84, 0.84, 0.84, 0.92], "600 K": [0.88, 0.88, 0.88, 0.97], "900 K": [0.94, 0.94, 0.95, 1.1]}, "seebeck_mass_in_electron_masses": {"300 K": [2.4, 2.4, 2.3, 1.4], "600 K": [1.9, 1.9, 1.8, 1.4], "900 K": [1.7, 1.7, 1.6, 1.4]}, "highest_power_factor_over_relaxation_time_1e10_W_per_m_K2_s": {"300 K": 16, "600 K": 29, "900 K": 41}, "doping_at_that_power_factor_per_cm3": {"300 K": 2e+20, "600 K": 3e+20, "900 K": 5e+20}, "seebeck_coefficient_at_that_power_factor_microvolt_per_K": {"300 K": 168, "600 K": 174, "900 K": 175}, "gap_of_these_bands_eV": 4.52}, "structure": {"cell": {"a": 2.987, "c": 8.439}, "sites": [["Mg", "1a", 0, 0, 0], ["Mg", "2h", 0.5, 0.5, 0.2505], ["Zn", "1b", 0, 0, 0.5], ["O", "1c", 0.5, 0.5, 0], ["O", "1d", 0.5, 0.5, 0.5], ["O", "2g", 0, 0, 0.2476]], "relaxed_in": "r²SCAN", "starting_structure": "a calculated one from the Alexandria database"}, "ground_state": {"method": "r²SCAN", "program": "dft", "energy_above_hull_meV_per_atom": 24, "magnetic_order": "none"}, "notes_on_the_results": {"notes": ["The bands are r²SCAN's, corrected by a fit to HSE06's own levels at 50 k-points. Near the edges the fit misses a point that is left out of it by about 1 meV, on average.", "The bands have a gap of 4.52 eV, against a gap of 3.37 eV in r²SCAN with spin–orbit coupling.", "Within 0.3 eV of their top, the valence bands have maxima at R (2 valleys). Valleys with a barrier of under 15 meV between them count as one. Where two bands cross, the interpolation can make the crossing look like a valley.", "The sums count the calculated bands' states within 1.2 eV of the band edges, with BoltzTraP2's limit on the Fermi function's argument (fd._FD_XMAX) set to 60. For the second set, our script finds the mean squared velocity at each energy in bins of 0.005 meV, on up to eight randomly shifted k-meshes.", "BoltzTraP2 interpolated the bands from 436 k-points that symmetry leaves distinct, and misses further points near the edges by about 1 meV. The crystal's lattice planes lie up to 8.4 Å apart, so each k-point near a band edge was put on a line of 12 across the zone, at right angles to those planes. As a check, the sums were repeated with lines of half as many, and with a Fourier series that is smoother from one line to the next, each time with other random shifts. That changes the given tables of Seebeck coefficients and conductivities by 5% or less, with a coefficient's size taken as at least 86 μV/K and at most 500. The values along an axis are null wherever it conducts under 2% as well as the best, since the fit's errors of a few meV can exceed the bands' own dispersion along it.", "The values without an axis are for grains of all orientations side by side. It can conduct under 5% as well along c as it does at best, so the coefficient there is of little use."]}, "run_times": {"this_property": ["r²SCAN+SOC single point with band energies, 4 runs (8 atoms, 128 k-points): from 8 s (bands at 60 k-points) to 13 s (bands at 213 k-points) on 16 vCPUs, summing to 38 s.", "r²SCAN+SOC single point with band energies, 3 runs (8 atoms, 128 k-points): from 7 s (bands at 4 k-points) to 8 s (bands at 11 k-points) on 4 vCPUs (AMD EPYC), summing to 23 s.", "Gaussian-process model of a hybrid's correction to the bands, 3 runs: 1 s each on 4 vCPUs, summing to 3 s.", "HSE06+SOC single point with band energies, 2 runs (8 atoms, 147 k-points, light settings): 47 s (bands at 12 k-points) and 54 s (bands at 18 k-points) on 16 vCPUs (AMD EPYC).", "BoltzTraP2, band interpolation and Boltzmann transport, 3 runs (8 atoms, 5 bands): from 12 s (436 irreducible k-points) to 19 s (329 irreducible k-points) on 4 vCPUs (AMD EPYC), summing to 47 s.", "BoltzTraP2, band interpolation and search for valleys (8 atoms, 5 bands, 229 irreducible k-points): 4 s on 4 vCPUs (AMD EPYC).", "Together these used 42 vCPU-minutes."]}}